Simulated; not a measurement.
{"formula": "TlHg2UCl6", "space_group": "Fm-3m", "property": "orbital make-up of the electronic states", "method": {"name": "r²SCAN+U (U = 1 eV on uranium), with Löwdin's projections of the states", "program": "dft", "known_error": "We haven't tested it with a U on an f shell, and without a U another choice of orbitals often changes a share by 10 to 60% of itself, and typically moves a centre by 0.1 eV, or by 0.3 for an early metal's d and 0.7 for a metal's p."}, "notes": ["The DFT code projects the states on free atoms' orbitals, made orthogonal by Löwdin's method, and our own script averages over energy, so counts and shares are approximate.", "A shell's centre is the mean energy of the middle 80% of its filled states, over all its element's atoms, and its marks are the means around their 10% and 90% points. Its count includes its share of the bonds, so a formally empty shell has one too.", "Energies are from the valence-band top, and states are counted down to −12 eV, or −17 for Tl 6s, Tl 6p, Hg 5d, U 6d and Cl 3p. A shell may have gaps between its marks, so its centre is a mean and needn't be a level. Weight in a distant band can pull a mark far out, and the centre too.", "The U lowers the filled states of the shell that it acts on and raises the empty ones, so these figures depend on its size.", "In reality the 5f states of U are much changed by spin–orbit coupling and by correlation, which are left out, so their figures are only a rough guide.", "The shares of the highest filled and the lowest empty state are means over any states that are degenerate with them. Those within 0.3 eV can differ, since a flatter band nearby can outweigh that state.", "The d shell of U is wide enough to take in part of the neighbours' states, so its weight in the filled states can be too high.", "These states are calculated without spin–orbit coupling, which would split Hg 5d and Tl 6p.", "The remaining notes are on the crystal's structure and ground state.", "The ground state's moments on uranium are the spins alone, without the orbital moments that spin–orbit coupling brings. The real moments on uranium, and their order, may be quite different, or they may vanish.", "In our tests on UO₂, CeO₂ and CeF₃, the gap in r²SCAN+U was about 1 to 3 eV too narrow (against the measured gaps in Chen and Kaltsoyannis, J. Phys. Chem. C 126, 11426, 2022; Lukens et al., Chemical Science, 2023; and Itoh et al., Journal of Luminescence, 2009).", "With spin–orbit coupling a gap in r²SCAN+U is usually too narrow, so it needn't be nearer the real one than the gap without.", "r²SCAN+U can choose the wrong magnetic order, or give one to a crystal that really has none."], "caution": "Some of these results are doubtful; see the notes after them.", "values": {"filled_shells": {"Tl 6s": {"electrons_per_atom": 1.9, "centre_eV": -3.79, "lower_mark_eV": -5.2, "upper_mark_eV": -1.5}, "Tl 6p": {"electrons_per_atom": 0.7, "centre_eV": null, "lower_mark_eV": null, "upper_mark_eV": -1.8}, "Hg 5d": {"electrons_per_atom": 10.0, "centre_eV": -3.58, "lower_mark_eV": -3.6, "upper_mark_eV": -3.5}, "U 6d": {"electrons_per_atom": 2.5, "centre_eV": null, "lower_mark_eV": null, "upper_mark_eV": -3.1}, "U 5f": {"electrons_per_atom": 2.6, "centre_eV": -1.92, "lower_mark_eV": -2.8, "upper_mark_eV": -1.2}, "Cl 3p": {"electrons_per_atom": 5.2, "centre_eV": -2.58, "lower_mark_eV": -3.9, "upper_mark_eV": -1.7}}, "shares_within_0.3_eV_of_the_valence_band_top_percent": {"Cl 3p": 6, "U 5f": 1, "Tl 6p": 1, "the rest": 91}, "shares_within_0.3_eV_of_the_conduction_band_bottom_percent": {"U 5f": 73, "Cl 3p": 20, "Tl 6p": 2, "Tl 6s": 1, "the rest": 4}, "shares_of_the_highest_filled_state_percent": {"Cl 3p": 10, "U 5f": 4, "Tl 6p": 2, "the rest": 84}, "shares_of_the_lowest_empty_state_percent": {"U 5f": 74, "Cl 3p": 19, "Tl 6p": 3, "the rest": 5}}, "structure": {"cell": {"a": 11.411}, "sites": [["Tl", "4a", 0, 0, 0], ["Hg", "8c", 0.25, 0.25, 0.25], ["U", "4b", 0.5, 0.5, 0.5], ["Cl", "24e", 0.278, 0, 0]], "relaxed_in": "r²SCAN+U (U = 1 eV on uranium)", "starting_structure": "a calculated one from the Alexandria database"}, "ground_state": {"method": "r²SCAN+U", "program": "dft", "energy_above_hull_meV_per_atom": 147, "magnetic_order": "antiferromagnetic"}, "notes_on_the_results": {"notes": ["Part of Tl 6p lies far down, among the s bands, which pull its lower mark down to −14.6 eV, and can pull its centre too, which comes out at −5.33 eV, so neither is given as a value.", "Part of U 6d lies far down, among the s bands, which pull its lower mark down to −15.0 eV, and can pull its centre too, which comes out at −5.65 eV, so neither is given as a value.", "The rest of the states lies in shells that aren't named, such as most elements' outer s, or in no orbital, as between the atoms. At the valence-band top it is so large that the named shells are a poor description. Most metals' empty p shells aren't projected on, so their neighbours' counts and shares take in part of that weight.", "The remaining notes are on the crystal's structure and ground state.", "The spins lie 8.1 Å or more apart and hardly couple, so they would be paramagnetic at all but the lowest temperatures.", "The electrons with a U may settle in several states, and this is the lowest that a search found in this cell."]}, "run_times": {"this_property": ["r²SCAN+U single point with density of states (20 atoms, 4×4×4 k-mesh, 8×8×8 k-mesh for the density of states, spin-polarised): 78 s on 16 vCPUs (Intel Xeon)."]}}